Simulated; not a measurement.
{"formula": "C19H18N2", "space_group": "P-1", "property": "band gap", "method": {"name": "HSE06, without phonons or spin–orbit coupling, but for the values that name the coupling", "program": "dft", "known_error": ""}, "notes": ["HSE06's band edges were sought on its k-mesh, at points where the ground state's bands lie at or near their edges, and where its own levels pointed to a narrower gap. So a place that symmetry doesn't fix is usually taken from those bands, and is only rough.", "Coordinates of k are in the reciprocal axes of the conventional cell."], "structure": {"cell": {"a": 7.336, "b": 9.382, "c": 11.071, "alpha": 80.15, "beta": 75.38, "gamma": 76.55}, "sites": [["C", "2i", 0.0787, 0.163, 0.124], ["C", "2i", 0.0937, 0.7927, 0.9328], ["C", "2i", 0.1129, 0.6714, 0.024], ["C", "2i", 0.2286, 0.8699, 0.3731], ["C", "2i", 0.2293, 0.3091, 0.3614], ["C", "2i", 0.2394, 0.5986, 0.4327], ["C", "2i", 0.2434, 0.3292, 0.4893], ["C", "2i", 0.2489, 0.7323, 0.4641], ["C", "2i", 0.2419, 0.8738, 0.8939], ["C", "2i", 0.2524, 0.4691, 0.5186], ["C", "2i", 0.2507, 0.2127, 0.5827], ["C", "2i", 0.2699, 0.2326, 0.7021], ["C", "2i", 0.2756, 0.7383, 0.5852], ["C", "2i", 0.2764, 0.4774, 0.6411], ["C", "2i", 0.2758, 0.6285, 0.0742], ["C", "2i", 0.2731, 0.1107, 0.8037], ["C", "2i", 0.2893, 0.6145, 0.6712], ["C", "2i", 0.4043, 0.8315, 0.9462], ["C", "2i", 0.4222, 0.7087, 0.0356], ["H", "2i", -0.002, 0.6096, 0.0559], ["H", "2i", 0.0348, 0.1476, 0.2264], ["H", "2i", 0.0893, 0.9431, 0.402], ["H", "2i", 0.1049, 0.3841, 0.3331], ["H", "2i", 0.1664, 0.0573, 0.0962], ["H", "2i", 0.1673, 0.2469, 0.0958], ["H", "2i", 0.2202, 0.5938, 0.3397], ["H", "2i", 0.2161, 0.1966, 0.3586], ["H", "2i", 0.2379, 0.845, 0.2788], ["H", "2i", 0.2425, 0.1038, 0.5666], ["H", "2i", 0.2845, 0.8426, 0.6111], ["H", "2i", 0.2906, 0.5305, 0.1416], ["H", "2i", 0.3082, 0.6183, 0.7645], ["H", "2i", 0.3128, 0.1326, 0.8869], ["H", "2i", 0.3398, 0.9319, 0.3687], ["H", "2i", 0.3577, 0.3311, 0.2913], ["H", "2i", 0.451, 0.3256, 0.9248], ["H", "2i", 0.4811, 0.1066, 0.0879], ["N", "2i", 0.2276, 0.9895, 0.7968], ["N", "2i", 0.2864, 0.3596, 0.7309]], "relaxed_in": "r²SCAN+rVV10", "starting_structure": "a measured one from the Crystallography Open Database"}, "values": {"band_gap_eV": 3.21, "gap_type": "indirect, but nearly direct", "valence_top_at": "zone-boundary point k = (0.5, 0, 0)", "conduction_bottom_at": "near k = (0.2, −0.33, 0.02)", "least_direct_gap_eV": 3.23, "least_direct_gap_at": "zone-boundary point k = (0, 0.5, 0.5)", "band_gap_with_spin_orbit_eV": 3.22}, "ground_state": {"method": "r²SCAN+rVV10", "program": "dft", "energy_above_hull_meV_per_atom": 150, "band_gap_eV": 2.5, "magnetic_order": "none"}, "notes_on_the_results": {"notes": ["The gap with spin–orbit coupling is HSE06's, plus the 0.01 eV that the coupling adds to the gap in r²SCAN on this structure.", "The remaining notes are on the crystal's structure and ground state.", "Its volume ends 8% smaller than in the measured structure from which it began. The calculation leaves out thermal and zero-point expansion."]}, "run_times": {"this_property": ["HSE06 single point with band energies (78 atoms, 12 k-points, bands at 7 k-points): 29 s on 32 vCPUs (AMD EPYC).", "r²SCAN single point, 2 runs (78 atoms): 6 s (18 k-points) and 42 s (60 k-points) on 16 vCPUs.", "r²SCAN single point with band energies, 2 runs (78 atoms, 18 k-points): 31 s (bands at 96 k-points) and 63 s (bands at 76 k-points) on 16 vCPUs (Intel Xeon).", "r²SCAN+SOC single point with band energies (78 atoms, 18 k-points, with a search for the band edges over many further k-points): 56 s on 16 vCPUs (Intel Xeon).", "Together these used 68 vCPU-minutes.", "Of these, the runs added for a study of the band edges with spin–orbit coupling (methods run: r²SCAN, r²SCAN+SOC) used 53 vCPU-minutes.", "A calculation may also rest on runs that weren't added for it."]}}